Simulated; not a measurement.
{"material": "YNi4Si", "space_group": "Cmmm (65)", "method": "Plane-wave PAW DFT in our DFT code, on a perfect, fully ordered crystal, which may really be disordered, or stable only at another pressure or temperature. The main method, r²SCAN, relaxed it at 0 K within its space group, and searched its primitive cell for a lower electronic or magnetic state. Its Fermi surface is in r²SCAN, PBEsol, LAK (the meta-GGA of Lebeda, Aschebrock and Kümmel), HSE06 and r²SCAN with spin–orbit coupling, all from that structure and any moments, with no further search. Spin–orbit coupling is left out unless it's named. The interpolated bands were cut into sheets at a row of energies, for a thermal mean at 295 K, and Chambers's formula was summed over the electrons' semiclassical orbits on them, without magnetic breakdown. Except in any section on phonons, the scattering isn't calculated. Every state is assumed to have either the same mean free path λ or the same relaxation time, whose size then cancels from the weak-field Hall coefficient. In PBEsol, LAK and r²SCAN with spin–orbit coupling the sheets are the program's coarser ones, since the run with the usual ones failed. The Hall tensors for assumed scattering in PBEsol, LAK and r²SCAN with spin–orbit coupling, at 295 K, and any bands' parts of them, come instead from further runs, in which our own code summed the weak-field limit of Chambers's formula over the sheets' triangles, with no orbits. Those sheets were cut at the usual accuracy.", "definitions": "The Hall tensor R is that of E = (R B) × J, and is negative for electrons. Its mean is a third of its trace. The Hall density is 1/|eR|, from that mean, and counts the carriers only for a single round pocket. ρλ is the resistivity times an equal path, and its mean is that of the mean conductivity. The Hall mobility is the size of the mean R over the mean resistivity, so in an anisotropic metal it mixes directions. It's left out where the anisotropy is extreme, or puts it above the mobility for every choice of axes. The ballistic conductance is per area of the named plane. x lies along a, y in the plane of a and b, and z at right angles to both.", "tests": "Our tests, as shares of a Hall tensor's largest component (or of 0.5e-10 m³/C, if that is more), for assumed scattering: in the main method, finer meshes and sheets moved about 4,000 metals' tensors at 0 K by a median 0.3%, about one in 100 by over 10%, and the worst by 56%. Our own sum over the triangles stands in for the orbits where the usual sheets failed, where ρλ differs over tenfold between directions, or where the tensors at 0 and 295 K lie very far apart. In PBEsol, VASP with BoltzTraP2 repeated 131 cells of up to 8 atoms within a median 2.5% for equal paths and 5% for equal times, though a tenth were over about 20% off, and the worst 73%. The finer settings moved the mean transverse magnetoresistance at 100 T nm by a median 0.3% of itself and up to 20%, where it's over 0.001%. HSE06's k-mesh is twice as coarse as the others', and neither it nor the phonons' meshes were tested.", "lab_check": "Our Hall coefficients missed their lab check, which was fixed beforehand for equal paths. In 15 nonmagnetic compounds at room temperature, two of them silicides and none an aluminide, the main method's differed from the measured ones by a median 59%, with one sign wrong, and 5 of 14 elements' signs were wrong too. For equal times the compounds' differed by 57%, with no sign wrong. With the phonons' own scattering they differed by 39%, with no sign wrong, in the 14 that gave a value. Most of the measurements are of films or were read off figures, and three doubtful ones were left out. Other studies of three of our worst misses, which we looked for only afterwards, differ from those used by up to tenfold and lie nearer to ours, so these figures may overstate our errors up to twofold.", "doubts": ["Some of these results are doubtful; see the notes after them."], "with_the_phonons'_scattering": "Its phonons weren't calculated, so its stability is unchecked too.", "Hall_coefficient_at_295_K_for_assumed_scattering_1e-10_m3_C": {"r²SCAN": {"equal_mean_free_paths": {"field along a": 0.722, "field along b": 0.363, "field along c": -0.41, "mean": 0.225}, "equal_relaxation_times": {"field along a": 0.271, "field along b": 0.183, "field along c": -0.571, "mean": -0.039}}, "PBEsol": {"equal_mean_free_paths": {"field along a": 0.564, "field along b": 0.552, "field along c": -0.384, "mean": 0.244}, "equal_relaxation_times": {"field along a": 0.263, "field along b": 0.276, "field along c": -0.62, "mean": -0.027}}, "LAK": {"equal_mean_free_paths": {"field along a": 0.921, "field along b": 0.37, "field along c": -0.522, "mean": 0.256}, "equal_relaxation_times": {"field along a": 0.309, "field along b": 0.15, "field along c": -0.65, "mean": -0.064}}, "HSE06": {"equal_mean_free_paths": {"field along a": 0.455, "field along b": 0.474, "field along c": -1.09, "mean": -0.053}, "equal_relaxation_times": {"field along a": 0.19, "field along b": 0.312, "field along c": -0.698, "mean": -0.065}}, "r²SCAN with spin–orbit coupling": {"equal_mean_free_paths": {"field along a": 0.754, "field along b": 0.342, "field along c": -0.438, "mean": 0.219}, "equal_relaxation_times": {"field along a": 0.312, "field along b": 0.207, "field along c": -0.628, "mean": -0.036}}}, "its_mean_for_equal_paths": {"sign": "The methods disagree on its sign.", "range_across_methods_1e-10_m3_C": 0.309, "as_percent_of_their_mean_size": 150.0, "equal_times_give_the_opposite_sign_in": ["LAK"]}, "from_that_mean": {"r²SCAN": {"sign": "as of holes", "Hall_density_1e22_per_cm3": 27.7, "Hall_density_per_atom": 3.69, "Hall_mobility_for_each_nm_of_path_cm2_V_s": 0.201}, "PBEsol": {"sign": "as of holes", "Hall_density_1e22_per_cm3": 25.6, "Hall_density_per_atom": 3.41, "Hall_mobility_for_each_nm_of_path_cm2_V_s": 0.221}, "r²SCAN with spin–orbit coupling": {"sign": "as of holes", "Hall_density_1e22_per_cm3": 28.5, "Hall_density_per_atom": 3.79, "Hall_mobility_for_each_nm_of_path_cm2_V_s": 0.195}}, "by_band_in_r²SCAN_for_equal_paths": {"about": "The bands near the Fermi level, upwards in energy, but for those with next to no part. Two that a screw axis sticks together on a face of the zone count as one.", "bands": [{"percent_of_the_conductivity": 0.0, "part_of_the_mean_Hall_coefficient_1e-10_m3_C": 0.008}, {"percent_of_the_conductivity": 3.0, "part_of_the_mean_Hall_coefficient_1e-10_m3_C": 0.625}, {"percent_of_the_conductivity": 85.6, "part_of_the_mean_Hall_coefficient_1e-10_m3_C": 0.876}, {"percent_of_the_conductivity": 11.2, "part_of_the_mean_Hall_coefficient_1e-10_m3_C": -1.27}, {"percent_of_the_conductivity": 0.1, "part_of_the_mean_Hall_coefficient_1e-10_m3_C": -0.012}]}, "magnetoresistance": {"about": "The rise of the resistivity in a field, in % and to no finer than 0.001, for equal paths. It depends only on the field times the path. A mean is over fields and currents along x, y and z. These values have no lab check.", "transverse_mean": {"r²SCAN": {"100 T nm": 1.6, "1000 T nm": 45.0}, "PBEsol": {"100 T nm": 1.6, "1000 T nm": 44.0}, "LAK": {"100 T nm": 1.6, "1000 T nm": 45.0}, "HSE06": {"100 T nm": 1.5, "1000 T nm": 43.0}, "r²SCAN with spin–orbit coupling": {"100 T nm": 1.5, "1000 T nm": 44.0}}, "longitudinal_mean": {"r²SCAN": {"100 T nm": 0.91, "1000 T nm": 23.0}, "PBEsol": {"100 T nm": 0.93, "1000 T nm": 23.0}, "LAK": {"100 T nm": 0.89, "1000 T nm": 23.0}, "HSE06": {"100 T nm": 0.83, "1000 T nm": 21.0}, "r²SCAN with spin–orbit coupling": {"100 T nm": 0.87, "1000 T nm": 23.0}}, "in_r²SCAN_at_100_T_nm": {"field along x": {"current along x": 1.2, "current along y": 2.0, "current along z": 1.8}, "field along y": {"current along x": 1.7, "current along y": 0.68, "current along z": 1.3}, "field along z": {"current along x": 1.6, "current along y": 1.3, "current along z": 0.82}}}, "Fermi_surface": {"r²SCAN": {"rho_lambda_1e-16_ohm_m2": {"along a": 14.9, "along b": 9.55, "along c": 10.4, "mean": 11.2}, "mean_speed_1e5_m_s": 4.46, "ballistic_conductance_1e15_S_m2": {"(001)": 0.68, "(100)": 0.581, "(010)": 0.728, "(110)": 0.611, "(101)": 0.645, "(011)": 0.717, "(111)": 0.66}}, "PBEsol": {"rho_lambda_1e-16_ohm_m2": {"along a": 14.5, "along b": 9.44, "along c": 10.3, "mean": 11.0}, "mean_speed_1e5_m_s": 4.27, "ballistic_conductance_1e15_S_m2": {"(001)": 0.694, "(100)": 0.592, "(010)": 0.74, "(110)": 0.624, "(101)": 0.656, "(011)": 0.728, "(111)": 0.67}}, "LAK": {"rho_lambda_1e-16_ohm_m2": {"along a": 15.2, "along b": 9.51, "along c": 10.6, "mean": 11.3}, "mean_speed_1e5_m_s": 4.38, "ballistic_conductance_1e15_S_m2": {"(001)": 0.669, "(100)": 0.573, "(010)": 0.725, "(110)": 0.605, "(101)": 0.635, "(011)": 0.709, "(111)": 0.652}}, "HSE06": {"rho_lambda_1e-16_ohm_m2": {"along a": 17.3, "along b": 9.77, "along c": 10.9, "mean": 11.9}, "mean_speed_1e5_m_s": 6.05, "ballistic_conductance_1e15_S_m2": {"(001)": 0.634, "(100)": 0.523, "(010)": 0.696, "(110)": 0.556, "(101)": 0.602, "(011)": 0.683, "(111)": 0.619}}, "r²SCAN with spin–orbit coupling": {"rho_lambda_1e-16_ohm_m2": {"along a": 15.0, "along b": 9.58, "along c": 10.4, "mean": 11.2}, "mean_speed_1e5_m_s": 4.4, "ballistic_conductance_1e15_S_m2": {"(001)": 0.677, "(100)": 0.577, "(010)": 0.725, "(110)": 0.608, "(101)": 0.643, "(011)": 0.714, "(111)": 0.658}}}, "at_0_K": {"Hall_coefficient_1e-10_m3_C": {"r²SCAN": {"equal_mean_free_paths": {"field along a": 1.22, "field along b": 0.152, "field along c": -0.266, "mean": 0.368}, "equal_relaxation_times": {"field along a": 0.201, "field along b": 0.083, "field along c": -0.599, "mean": -0.105}}}, "largest_change_of_a_component_with_finer_meshes_and_sheets_in_r²SCAN": {"equal_mean_free_paths": {"1e-10_m3_C": 0.002, "percent_of_the_largest_component": 0.1}, "equal_relaxation_times": {"1e-10_m3_C": 0.001, "percent_of_the_largest_component": 0.1}}}, "copper_calculated_likewise": {"Hall_coefficient_at_295_K_1e-10_m3_C": {"with_the_phonons'_scattering": {"r²SCAN": -0.399, "PBEsol": -0.389, "RPBE": -0.477}, "equal_mean_free_paths": {"r²SCAN": -0.357, "PBEsol": -0.358, "LAK": -0.35, "HSE06": -0.375}, "equal_relaxation_times": {"r²SCAN": -0.452, "PBEsol": -0.453, "LAK": -0.444, "HSE06": -0.472}}, "transverse_magnetoresistance_at_100_T_nm_percent": {"r²SCAN": 0.027, "PBEsol": 0.027, "LAK": 0.027, "HSE06": 0.028}}, "structure_in_r²SCAN": {"conventional_cell": {"lengths_A": [5.0273, 8.1213, 3.9089], "angles_deg": [90.0, 90.0, 90.0]}, "primitive_vectors_A": [[2.5137, -4.0606, 0.0], [2.5137, 4.0606, 0.0], [0.0, 0.0, 3.9089]], "fractional_sites": [["Y", 0.0, 0.0, 0.0], ["Ni", 0.0, 0.5, 0.5], ["Ni", 0.5, 0.0, 0.5], ["Ni", 0.6583, 0.3417, 0.0], ["Ni", 0.3417, 0.6583, 0.0], ["Si", 0.5, 0.5, 0.5]]}, "notes_on_the_results": {"doubts": ["In HSE06 the program warned of a possible lower state, with a gap or unpaired spins, though true metals can get that warning too. None was searched for.", "In r²SCAN its bands' parts of the mean Hall coefficient for equal paths nearly cancel, so unequal scattering could change even its sign."]}, "run_times": ["r²SCAN relaxation of the crystal, with a search for lower electronic states, in our DFT code (6 atoms): 116 s on 32 vCPUs (AMD EPYC).", "r²SCAN Fermi sheets at 295 K, with their orbits in a magnetic field, in our DFT code (6 atoms): 885 s on 16 vCPUs (Intel Xeon).", "r²SCAN Fermi sheets at 0 K, with their orbits in a magnetic field, in our DFT code, 2 runs (6 atoms): 35 to 108 s each on 16 vCPUs (AMD EPYC 9755).", "PBEsol Fermi sheets at 295 K, with their orbits in a magnetic field, in our DFT code, in which at least one calculation stopped for want of memory: 100 s on 16 vCPUs (Intel Xeon).", "PBEsol Fermi sheets at 295 K, with their orbits in a magnetic field, in our DFT code (6 atoms): 30 s on 16 vCPUs (Intel Xeon).", "LAK Fermi sheets at 295 K, with their orbits in a magnetic field, in our DFT code, in which at least one calculation stopped for want of memory: 106 s on 16 vCPUs (AMD EPYC 9755).", "LAK Fermi sheets at 295 K, with their orbits in a magnetic field, in our DFT code (6 atoms): 70 s on 16 vCPUs (Intel Xeon).", "HSE06 Fermi sheets at 295 K, with their orbits in a magnetic field, in our DFT code (6 atoms): 491 s on 16 vCPUs (AMD EPYC 9755).", "r²SCAN with spin–orbit coupling Fermi sheets at 295 K, with their orbits in a magnetic field, in our DFT code, in which at least one calculation stopped for want of memory: 209 s on 16 vCPUs (Intel Xeon).", "r²SCAN with spin–orbit coupling Fermi sheets at 295 K, with their orbits in a magnetic field, in our DFT code (6 atoms): 113 s on 16 vCPUs (AMD EPYC 9755).", "PBEsol Fermi sheets at 295 K, for the sum over their triangles, in our DFT code (6 atoms): 420 s on 16 vCPUs (Intel Xeon).", "LAK Fermi sheets at 295 K, for the sum over their triangles, in our DFT code (6 atoms): 138 s on 16 vCPUs (AMD EPYC).", "r²SCAN with spin–orbit coupling Fermi sheets at 295 K, for the sum over their triangles, in our DFT code (6 atoms): 436 s on 16 vCPUs (AMD EPYC)."]}